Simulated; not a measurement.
{"material": "amorphous Zn₅₃In₄₇ oxide", "family": "amorphous oxide semiconductors", "design": {"base": "Zn", "second": "In", "second_percent": 47, "third": null, "third_percent": 0, "fourth": null, "fourth_percent": 0}, "nominal_atomic_percent": {"In": 21.03, "O": 55.26, "Zn": 23.71}, "method": "One cell of this glass, which learned potentials quenched from the melt and DFT then relaxed. One cell's values scatter about the glass's. Springs kept the hot anions from pairing. So fast a quench leaves more disorder than a real glass has, and the composition may really crystallise or unmix. VASP then calculated the cells in r²SCAN+rVV10 at one k-point, without spin. A cell counts as relaxed if no force is over 0.15 eV/Å. A learned potential proposes how the ions follow a strain or a field, and directions in which it slides are pinned. That can leave one cell's modulus a fifth too high. The moduli are Voigt's averages, an upper bound. Neighbours are counted within 1.32 times the cation's usual distance to its three nearest anions, and their means are over the cations. The mean bond length averages each kind of bond's median. The formation energy is from the elements' crystals and molecules, whose runs had their own cutoff and k-meshes, with no correction. The electrons' responses are plain r²SCAN's. ε∞ is from our DFT code, by perturbation theory on a 3×3×3 mesh, with the cells as VASP had relaxed them. The ions' part of κ is VASP's, with Born charges from a finite field at one k-point. The spectrum is VASP's, of independent electrons on a 3×3×3 mesh, with the empty bands raised by HSE06's shift. Tauc's line is fitted where α is 30,000 to 200,000 per cm, and no gap is given where it ends well below the cells' lowest transitions. The index is at 633 nm, from our DFT code's ε∞, with that spectrum's dispersion.", "check_against_measurements": {"summary": "Against measurements on dense films and bulk glasses of oxides and oxynitrides, this method's mean error, and its root-mean-square error in a change, were: density 1% low and 5% (45 cases); Young's modulus 18% low and 21% (29 cases); index 1% high and 3% (34 cases); dielectric constant κ 3% low and 37% (76 cases); Tauc gap 13% low and 23% (31 cases, and 1 with no value). Over amorphous materials of all sorts, they were 1% high and 2% for 50 bond lengths, and 1% high and 13% for 53 coordination numbers. No formation energy or thermal conductivity was compared. Those cases had ε∞ from VASP's finite field at one k-point, so the index and κ with our DFT code's ε∞ haven't been compared with measurements.", "properties": {"density": {"bar": "met", "least_change_taken_as_resolved": "12%"}, "Young's modulus": {"bar": "missed, with an error in a change of 21% (23% among films), against a bar of 11% and 64% for predicting no change", "least_change_taken_as_resolved": "26%"}, "refractive index": {"bar": "missed, with an error in a change of 4.1% among films, against a bar of 3.5% and 19% for predicting no change", "least_change_taken_as_resolved": "7%"}, "dielectric constant κ": {"bar": "missed, with an error in a change of 37% (45% among films), against a bar of 15% and 90% for predicting no change", "least_change_taken_as_resolved": "57%"}, "mean bond length": {"bar": "missed, with an error in a change of 2.7% among films, against a bar of 2% and 22% for predicting no change", "least_change_taken_as_resolved": "4%"}, "mean coordination number": {"bar": "missed, with an error in a change of 13% (15% among films), against a bar of 10% and 69% for predicting no change", "least_change_taken_as_resolved": "17%"}}}, "atoms_in_the_cell": {"In": 20, "O": 53, "Zn": 23}, "density_g_per_cm3": 6.237, "youngs_modulus_gpa": 101.619, "mean_coordination": 4.744, "mean_bond_length_angstrom": 2.075, "formation_energy_ev_per_atom": -1.649, "static_dielectric_constant": 14.31, "refractive_index": 2.26, "bulk_modulus_gpa": 109.701, "shear_modulus_gpa": 37.759, "electronic_dielectric_constant": 4.567, "hse06_gap_between_levels_at_gamma_ev": 1.952, "failures": [], "structure_from_the_learned_potential": {"cubic_cell_side_angstrom": 10.784, "positions_angstrom": {"In": [[0.555, 2.414, 0.534], [0.605, 9.255, 9.688], [7.273, 10.601, 3.546], [5.033, 4.982, 8.968], [3.077, 7.293, 9.963], [8.126, 10.239, 9.68], [0.481, 1.22, 8.214], [5.421, 8.761, 1.483], [8.801, 9.235, 6.761], [6.007, 7.536, 7.217], [8.6, 7.798, 1.279], [1.704, 4.253, 2.985], [6.952, 6.493, 4.207], [6.888, 4.198, 6.653], [3.656, 1.013, 3.037], [1.149, 10.285, 5.101], [8.76, 6.753, 8.79], [6.435, 3.245, 3.644], [2.201, 8.459, 2.214], [8.091, 2.925, 9.529]], "O": [[5.164, 2.261, 2.217], [10.33, 8.167, 8.31], [2.134, 6.3, 6.598], [6.731, 10.314, 1.393], [9.373, 0.19, 8.079], [0.307, 4.444, 1.282], [9.438, 6.353, 10.722], [7.878, 1.786, 3.493], [8.541, 2.965, 7.319], [5.232, 10.718, 4.111], [2.884, 3.814, 4.78], [2.813, 9.328, 9.396], [8.702, 6.262, 2.768], [0.09, 6.543, 4.588], [7.63, 7.738, 5.784], [10.088, 1.431, 1.785], [6.72, 7.313, 0.617], [0.563, 9.485, 2.99], [4.341, 0.984, 7.276], [7.017, 5.771, 8.177], [7.855, 4.582, 4.8], [5.516, 5.881, 5.815], [3.486, 10.185, 1.664], [3.841, 7.516, 1.121], [2.375, 2.593, 1.756], [4.286, 1.519, 10.463], [7.599, 10.735, 5.755], [3.8, 4.052, 7.515], [4.596, 6.962, 8.668], [7.566, 8.629, 8.482], [10.503, 8.87, 5.691], [10.229, 2.804, 9.518], [7.745, 3.965, 0.532], [1.954, 5.565, 9.584], [2.483, 1.115, 4.706], [5.456, 7.819, 3.398], [2.626, 8.701, 4.381], [4.654, 4.819, 0.214], [1.134, 0.59, 10.186], [1.225, 7.844, 0.387], [1.542, 10.521, 7.219], [2.485, 6.188, 2.983], [8.687, 9.165, 2.945], [6.219, 3.314, 8.592], [5.901, 5.117, 2.818], [7.021, 1.134, 9.888], [5.763, 2.71, 5.546], [10.457, 1.156, 5.255], [1.074, 3.021, 7.256], [4.848, 9.19, 6.589], [0.027, 3.62, 4.066], [9.547, 9.447, 0.174], [9.869, 5.703, 7.356]], "Zn": [[3.864, 2.546, 6.109], [8.819, 1.361, 6.312], [5.702, 0.343, 6.058], [3.029, 0.081, 10.631], [1.998, 6.886, 4.762], [5.181, 1.73, 8.781], [0.567, 5.961, 0.012], [3.987, 3.162, 0.784], [2.009, 4.746, 7.871], [3.366, 10.01, 7.585], [0.285, 7.113, 6.703], [9.649, 5.139, 4.481], [6.432, 5.369, 0.878], [10.071, 10.363, 1.878], [10.037, 8.135, 3.933], [4.511, 8.922, 4.7], [10.201, 3.926, 7.678], [3.724, 5.25, 5.87], [1.216, 2.586, 5.333], [4.338, 6.162, 2.533], [9.18, 4.854, 1.416], [9.776, 2.038, 3.576], [5.985, 1.192, 0.792]]}}, "structure_relaxed_by_dft": {"cubic_cell_side_angstrom": 10.736, "positions_angstrom": {"In": [[0.58, 2.445, 0.572], [0.614, 9.238, 9.708], [7.218, 10.535, 3.517], [5.005, 4.965, 8.919], [3.042, 7.23, 9.911], [8.056, 10.198, 9.616], [0.498, 1.175, 8.166], [5.367, 8.782, 1.438], [8.807, 9.199, 6.652], [5.988, 7.509, 7.168], [8.51, 7.843, 1.19], [1.468, 4.445, 3.111], [6.965, 6.481, 4.151], [6.833, 4.158, 6.605], [3.59, 1.073, 3.028], [1.112, 10.142, 5.053], [8.739, 6.715, 8.667], [6.433, 3.248, 3.6], [2.215, 8.374, 2.218], [8.05, 2.944, 9.523]], "O": [[5.119, 2.291, 2.216], [10.331, 8.096, 8.329], [2.163, 6.273, 6.576], [6.717, 10.288, 1.316], [9.347, 0.161, 8.032], [0.231, 4.454, 1.334], [9.326, 6.314, 10.619], [7.819, 1.762, 3.407], [8.524, 2.979, 7.3], [5.192, 10.707, 4.075], [2.821, 3.806, 4.751], [2.812, 9.285, 9.375], [8.637, 6.401, 2.717], [0.237, 6.235, 4.179], [7.626, 7.688, 5.751], [10.098, 1.426, 1.814], [6.645, 7.331, 0.511], [0.552, 9.346, 2.982], [4.292, 0.969, 7.267], [7.012, 5.738, 8.109], [7.851, 4.582, 4.794], [5.501, 5.875, 5.754], [3.45, 10.158, 1.681], [3.837, 7.502, 1.073], [2.314, 2.68, 1.847], [4.238, 1.588, 10.442], [7.56, 10.691, 5.724], [3.814, 4.019, 7.452], [4.551, 6.928, 8.588], [7.563, 8.592, 8.389], [10.485, 8.579, 5.606], [10.19, 2.835, 9.506], [7.69, 3.929, 0.594], [1.861, 5.538, 9.5], [2.474, 1.055, 4.744], [5.495, 7.837, 3.341], [2.634, 8.681, 4.395], [4.601, 4.861, 0.214], [1.135, 0.623, 10.143], [1.202, 7.78, 0.399], [1.484, 10.361, 7.184], [2.581, 6.21, 2.971], [8.653, 9.149, 2.932], [6.199, 3.316, 8.566], [5.943, 5.111, 2.767], [6.979, 1.153, 9.82], [5.724, 2.679, 5.5], [10.377, 1.005, 5.244], [1.085, 2.964, 7.236], [4.843, 9.153, 6.554], [10.675, 3.542, 4.237], [9.512, 9.454, 0.155], [9.876, 5.654, 7.095]], "Zn": [[3.808, 2.498, 6.058], [8.768, 1.364, 6.312], [5.659, 0.369, 6.019], [3.035, 0.103, 10.592], [1.974, 6.893, 4.759], [5.141, 1.739, 8.752], [0.499, 5.929, 0.033], [3.911, 3.224, 0.849], [2.028, 4.669, 7.819], [3.341, 9.936, 7.542], [0.48, 7.167, 6.874], [9.707, 5.083, 5.06], [6.425, 5.397, 0.814], [10.024, 10.316, 1.927], [9.976, 7.871, 3.802], [4.524, 8.887, 4.658], [10.189, 3.915, 7.755], [3.743, 5.192, 5.766], [1.204, 2.485, 5.309], [4.374, 6.108, 2.429], [9.078, 4.893, 1.519], [9.696, 2.021, 3.596], [5.963, 1.252, 0.794]]}}, "run_times": ["r²SCAN response to a field in our DFT code, 4 runs (96 to 103 atoms): 29 to 35 s each on one H100."]}